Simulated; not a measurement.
{"formula": "MgNbOsAl", "space_group": "F-43m", "property": "band gap", "method": {"name": "HSE06, without phonons or spin–orbit coupling, but for the values that name the coupling", "program": "dft", "known_error": "In our tests on 13 compounds of Ru, Rh or Os without moments, to which it gave under 2.3 eV, HSE06's gap was always wider than the measured one, by 0.35 eV on average."}, "notes": ["The change that spin–orbit coupling makes to the gap is from HSE06 made self-consistent with it."], "structure": {"cell": {"a": 6.285}, "sites": [["Mg", "4a", 0, 0, 0], ["Nb", "4c", 0.25, 0.25, 0.25], ["Os", "4b", 0.5, 0.5, 0.5], ["Al", "4d", 0.75, 0.75, 0.75]], "relaxed_in": "r²SCAN", "starting_structure": "a calculated one from the Open Quantum Materials Database"}, "values": {"band_gap_eV": 0.78, "gap_type": "indirect", "valence_top_at": "L", "conduction_bottom_at": "X", "least_direct_gap_eV": 1.52, "least_direct_gap_at": "L", "band_gap_with_spin_orbit_eV": 0.71, "least_direct_gap_with_spin_orbit_eV": 1.46}, "ground_state": {"method": "r²SCAN", "program": "dft", "energy_above_hull_meV_per_atom": 6, "band_gap_eV": 0.44, "band_gap_with_spin_orbit_eV": 0.38, "magnetic_order": "none"}, "run_times": {"this_property": ["HSE06 single point with band energies (4 atoms, 6×6×6 k-mesh, bands at 3 k-points): 9 s on 16 vCPUs (AMD EPYC).", "HSE06 single point (4 atoms, 4×4×4 k-mesh): 3 s on 16 vCPUs (AMD EPYC).", "HSE06+SOC single point (4 atoms, 4×4×4 k-mesh): 32 s on 16 vCPUs (Intel Xeon).", "Together these used 12 vCPU-minutes."]}}